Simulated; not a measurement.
{"formula": "ThAl3", "space_group": "P6_3/mmc", "property": "Bader charges", "method": {"name": "r²SCAN, with Bader's analysis of the density", "program": "our DFT code", "known_error": "In our tests on over 100 crystals, our DFT code's and VASP's mean charges of an element differed by 0.01 e in the median, and by about 0.3 e at most, in perchlorates, where our DFT code's match a calculation with all the electrons."}, "notes": ["A Bader charge is not an oxidation state: in a salt it's usually smaller, and in an alloy it also counts how the atoms share the space.", "Our own script averages the atoms' charges, and gives any maximum of the density on a bond between two like atoms of a non-metal or metalloid to those atoms.", "Electrons between the atoms, as in an electride, count as an atom's unless the density has a maximum there.", "The values leave out spin–orbit coupling."], "caution": "The crystal's structure or ground state is in some doubt; see the notes after the results.", "structure": {"cell": {"a": 6.539, "c": 4.585}, "sites": [["Th", "2c", "1/3", "2/3", 0.25], ["Al", "6h", 0.8608, 0.7216, 0.25]], "relaxed_in": "r²SCAN", "starting_structure": "a calculated one from the Materials Project"}, "values": {"mean_charges_e": {"Th": 1.27, "Al": -0.42}, "mean_basin_volumes_Å3": {"Th": 25.6, "Al": 19.8}}, "ground_state": {"method": "r²SCAN", "program": "our DFT code", "energy_above_hull_meV_per_atom": 0, "magnetic_order": "none"}, "notes_on_the_results": {"notes": ["The remaining notes are on the crystal's structure and ground state.", "Learned potentials relaxed some other structures of this formula and put them higher, and DFT didn't calculate them, so one may still be lower."]}, "run_times": {"this_property": ["Our DFT code, r²SCAN single point with Bader charges (8 atoms, 704 k-points): 14 s on 4 vCPUs (AMD EPYC)."]}}